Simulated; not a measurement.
{"formula": "Ba5Sb3F", "space_group": "I4/mcm", "property": "Mössbauer parameters", "of": {"nucleus": "121Sb"}, "method": {"name": "r²SCAN+rVV10", "program": "dft", "known_error": "In our tests its isomer shifts missed 16 measured ones by 0.5 mm/s on average, and its quadrupole couplings missed 83 measured ones of various elements, three of them Sb's, by 10% in the median."}, "notes": ["The parameters are for atoms at rest. Velocities are for the γ ray of 37.13 keV. The coupling is eQVzz, for the ground level's tabulated quadrupole moment Q of −543 mb (Stone, IAEA, INDC(NDS)-0833, 2021). A site's number counts its element's sites in the structure's order.", "The isomer shift is against InSb, from the density at the nucleus by a straight line that is fitted to the measured shifts of 16 sites. In our tests that line put InSb itself at +0.47 mm/s, and not at zero. How well it ranks similar crystals hasn't been tested.", "Spin–orbit coupling is left out, which can move the gradients at and beside Sb. In our tests it moved some heavy elements' by next to nothing, and Bi's in Bi₂Se₃ by over half.", "The remaining notes are on the crystal's structure and ground state.", "Without spin–orbit coupling, a narrow gap in r²SCAN+rVV10 of a compound of Sb, Te, Hg or Tl can be too wide as well as too narrow.", "With spin–orbit coupling a gap in r²SCAN+rVV10 is usually too narrow, so it needn't be nearer the real one than the gap without."], "structure": {"cell": {"a": 9.401, "c": 15.391}, "sites": [["Ba", "4c", 0, 0, 0], ["Ba", "16l", 0.1532, 0.6532, 0.1426], ["Sb", "4a", 0, 0, 0.25], ["Sb", "8h", 0.3488, 0.8488, 0], ["F", "4b", 0, 0.5, 0.25]], "relaxed_in": "r²SCAN+rVV10", "starting_structure": "a guess, made by putting other elements into another crystal's structure, and relaxing or resizing it with learned potentials"}, "values": {"sites": {"Sb1": {"isomer_shift_mm_per_s": 0.99, "quadrupole_coupling_mm_per_s": 1.9, "Vzz_1e21_V_per_m2": -4.34, "asymmetry": 0, "Vzz_axis": "along c (towards a neighbouring Ba)"}, "Sb2": {"isomer_shift_mm_per_s": 1.17, "quadrupole_coupling_mm_per_s": 1.67, "Vzz_1e21_V_per_m2": -3.81, "asymmetry": 0.71, "Vzz_axis": "at right angles to c"}}, "mean_isomer_shift_mm_per_s": 1.11}, "ground_state": {"method": "r²SCAN+rVV10", "program": "dft", "energy_above_hull_meV_per_atom": 0, "magnetic_order": "none"}, "notes_on_the_results": {"notes": ["By Löwdin's projections, Sb1's valence shell holds 1.61 s and 4.05 p electrons, of which the p orbital along the axis of Vzz holds 1.36 electrons, and the two across it 1.35 each on average; Sb2's valence shell holds 1.51 s and 3.96 p electrons, of which the p orbital along the axis of Vzz holds 1.31 electrons, and the two across it 1.33 each on average. These counts move charge from anions to cations, so they compare only between sites with like neighbours, and to about 0.03 electron. In our tests an imbalance of under 0.2 electron followed the gradient poorly. In a few test crystals an s electron was worth about −19 mm/s of shift, and a p electron +1."]}, "run_times": {"this_property": ["r²SCAN+rVV10 single point with electric field gradients (18 atoms, 75 k-points): 13 s on 16 vCPUs (AMD EPYC).", "r²SCAN+rVV10 single point (18 atoms, 75 k-points): 22 s on 16 vCPUs (AMD EPYC).", "Together these used 9.3 vCPU-minutes."]}}